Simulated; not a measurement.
{"formula": "V3P", "space_group": "I-4", "property": "electric field gradients and quadrupole couplings", "method": {"name": "r²SCAN", "program": "dft", "known_error": "In our tests on 74 crystals, 83 quadrupole couplings of various elements lay typically 10% from the measured ones, and within 25% four times in five, though small ones can be far off."}, "notes": ["The gradients are for atoms at rest. Vzz is the tensor's principal value of largest size. A coupling is the size of eQVzz/h, for the isotope's tabulated quadrupole moment Q (Stone, IAEA, INDC(NDS)-0833, 2021). A site's number counts its element's sites in the structure's order."], "caution": "Some of these results are doubtful; see the notes after them.", "structure": {"cell": {"a": 9.307, "c": 4.702}, "sites": [["V", "8g", 0.0127, 0.1454, 0.2393], ["V", "8g", 0.0813, 0.5935, 0.012], ["V", "8g", 0.1941, 0.7183, 0.4934], ["P", "8g", 0.0246, 0.21, 0.7386]], "relaxed_in": "r²SCAN", "starting_structure": "a calculated one from the Alexandria database"}, "values": {"sites": {"V1": {"Vzz_1e21_V_per_m2": -4.13, "asymmetry": 0.95, "Vzz_axis": "at 53° to its shortest bond (to P)", "isotope": "51V", "quadrupole_coupling_size_MHz": 5.19, "highest_NQR_line_MHz": 1.0}, "V2": {"Vzz_1e21_V_per_m2": 1.95, "asymmetry": 0.58, "Vzz_axis": "at 68° to its shortest bond (to V)", "isotope": "51V", "quadrupole_coupling_size_MHz": 2.46, "highest_NQR_line_MHz": 0.508}, "V3": {"Vzz_1e21_V_per_m2": -3.7, "asymmetry": 0.53, "Vzz_axis": "at 72° to its shortest bond (to P)", "isotope": "51V", "quadrupole_coupling_size_MHz": 4.66, "highest_NQR_line_MHz": 0.969}, "P": {"Vzz_1e21_V_per_m2": 2.7, "asymmetry": 0.49}}}, "ground_state": {"method": "r²SCAN", "program": "dft", "energy_above_hull_meV_per_atom": 16, "magnetic_order": "none"}, "notes_on_the_results": {"notes": ["By Löwdin's projections, V1's d orbitals hold 4.12 electrons, and dxy + dx²−y² − (dxz + dyz)/2 − dz² is −0.12, with z along the axis of Vzz; V2's d orbitals hold 4.03 electrons, and dxy + dx²−y² − (dxz + dyz)/2 − dz² is +0.11, with z along the axis of Vzz; V3's d orbitals hold 4.03 electrons, and dxy + dx²−y² − (dxz + dyz)/2 − dz² is −0.10, with z along the axis of Vzz. These counts move charge from anions to cations, so they compare only between sites with like neighbours, and to about 0.03 electron. A positive imbalance makes Vzz more positive, but uneven p orbitals, which aren't counted, often outweigh it.", "At P, a coarser mesh of k-points may change the gradient by up to a quarter, or by 0.04 × 10²¹ V/m² where it is small.", "Where the asymmetry is near 1, Vzz's sign and axis say little.", "The remaining notes are on the crystal's structure and ground state.", "The crystal lies 16 meV per atom above another structure of this formula, one from the Materials Project in space group P4_2/n."]}, "run_times": {"this_property": ["r²SCAN single point with electric field gradients, 2 runs (16 atoms): 17 s (648 k-points) and 21 s (1,029 k-points) on 16 vCPUs (Intel Xeon).", "r²SCAN single point (16 atoms, 648 k-points): 28 s on 16 vCPUs (Intel Xeon).", "Together these used 18 vCPU-minutes."]}}